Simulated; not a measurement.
{"formula": "La2RuSn2", "space_group": "C2/m", "property": "Mössbauer parameters", "of": {"nucleus": "99Ru"}, "method": {"name": "r²SCAN", "program": "dft", "known_error": "In our tests its isomer shifts missed 11 measured ones by 0.06 mm/s on average, of a range of 1.9."}, "notes": ["The parameters are for atoms at rest. Velocities are for the γ ray of 89.4 keV. The coupling is eQVzz, for the excited level's tabulated quadrupole moment Q of +231 mb (Stone, IAEA, INDC(NDS)-0833, 2021).", "The hyperfine field rests on the calculated magnetic order, leaves out its orbital and dipolar parts, which can be as large, and isn't given as a value. In our tests on two oxides, with parallel spins, it was 0.9 and 2.9 times the measured one.", "The isomer shift is against Ru metal, from the density at the nucleus by a straight line that is fitted to the measured shifts of 11 sites. Four of those are complex ions, which we calculated in salts of our own choice. We haven't compared this nucleus's calculated couplings with measured ones.", "Spin–orbit coupling is left out, which can move the gradients at and beside Sn. In our tests it moved some heavy elements' by next to nothing, and Bi's in Bi₂Se₃ by over half.", "The gradients are those of the magnetic state, whose order, uneven filling of the orbitals or slight distortion can give a site a gradient or an asymmetry that the structure's symmetry forbids."], "caution": "The crystal's structure or ground state is in some doubt; see the notes after the results.", "values": {"sites": {"Ru": {"isomer_shift_mm_per_s": -0.56, "quadrupole_coupling_mm_per_s": -0.37, "Vzz_1e21_V_per_m2": -4.79, "asymmetry": 0.68, "Vzz_axis": "at 63° to its shortest bond (to Sn)", "contact_hyperfine_field_T": null}}}, "structure": {"cell": {"a": 11.783, "b": 4.696, "c": 11.538, "beta": 120.52}, "sites": [["La", "4i", -0.0087, 0, 0.1661], ["La", "4i", 0.1856, 0, 0.603], ["Ru", "4i", 0.2764, 0, 0.1167], ["Sn", "4i", 0.3419, 0, 0.9265], ["Sn", "4i", 0.4976, 0, 0.6327]], "relaxed_in": "r²SCAN", "starting_structure": "a guess, made by putting other elements into a structure that a learned potential had relaxed, and scaling its cell"}, "ground_state": {"method": "r²SCAN", "program": "dft", "energy_above_hull_meV_per_atom": 76, "magnetic_order": "ferromagnetic", "kind_of_order_is_decided_in_this_method": false}, "notes_on_the_results": {"notes": ["At Ru the calculation gives a contact hyperfine field of −0.2 T, counted as positive along the crystal's net spin moment.", "By Löwdin's projections, Ru's d orbitals hold 7.51 electrons, and dxy + dx²−y² − (dxz + dyz)/2 − dz² is −0.15, with z along the axis of Vzz. These counts move charge from anions to cations, so they compare only between sites with like neighbours, and to about 0.03 electron. A positive imbalance makes Vzz more positive, but uneven p orbitals, which aren't counted, often outweigh it.", "The remaining notes are on the crystal's structure and ground state.", "The magnetic order is undecided, since the lowest states are too close to rank with confidence. DFT often gives a metal weak moments that the real one lacks, so this one's may not be real."]}, "run_times": {"this_property": ["r²SCAN single point with electric field gradients, 2 runs (10 atoms, spin-polarised): 2.0 min (800 k-points) and 3.0 min (1,512 k-points) on 16 vCPUs (AMD EPYC).", "r²SCAN single point (10 atoms, 384 k-points, spin-polarised): 93 s on 16 vCPUs (AMD EPYC).", "Together these used 1.7 vCPU-hours."]}}